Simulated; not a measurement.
{"formula": "ZrC", "space_group": "Fm-3m", "property": "the elastic constants, and the bulk, shear and Young's moduli, in a hybrid", "method": {"name": "small strains in a hybrid, starting from the crystal as relaxed in HSEsol", "program": "dft", "run_in": "HSEsol", "as_run": ["The DFT code strained the relaxed crystal in HSEsol. Its stresses are corrected for a coarse k-mesh by runs of r²SCAN. r²SCAN has next to no gap there, so that correction is rough."], "in_general": "The crystal is strained slightly along each independent direction, in the hybrid that relaxed it and its own magnetic order. Each cell's atoms are relaxed on a coarse k-mesh, and r²SCAN's change of stress on a fine one corrects for that, except in a magnetic or correlated insulator, or where a strain nearly closes r²SCAN's gap. The moduli are Hill's means at 0 K. The DFT code relaxes the crystal and each strained cell's atoms, and gives the stresses. Our own scripts combine them and fit the constants."}, "caution": "Some of these results are doubtful; see the notes after them.", "structure": {"cell": {"a": 4.666}, "sites": [["Zr", "4a", 0, 0, 0], ["C", "4b", 0.5, 0.5, 0.5]], "relaxed_in": "HSEsol", "starting_structure": "a measured one from the Crystallography Open Database"}, "values": {"bulk_modulus_in_GPa": 247, "shear_modulus_in_GPa": 187, "Young's_modulus_in_GPa": 449}, "notes_on_the_results": {"notes": ["The DFT code strained the relaxed crystal in HSEsol. Its stresses are corrected for a coarse k-mesh by runs of r²SCAN. r²SCAN has next to no gap there, so that correction is rough.", "Elastic constants in GPa (atoms relaxed under strains of about 2%): C₁₁ = 521, C₁₂ = 110, C₄₄ = 176.", "A polycrystal, by Hill's mean: bulk modulus 247 GPa, shear modulus 187 GPa, Young's modulus 449 GPa, Poisson's ratio 0.20.", "With 2,744 k-points on the coarse mesh in place of 1,728, the bulk and shear moduli are 247 and 187 GPa, and single strains' stiffnesses move by up to 1%.", "Held at the hybrid's lattice and not its own, and with its atoms relaxed, r²SCAN gives a bulk modulus of 259 GPa and a shear modulus of 183 GPa."], "on_the_method": {"caveats": ["With 2,744 k-points on the coarse mesh in place of 1,728, the bulk and shear moduli are 247 and 187 GPa, and single strains' stiffnesses move by up to 1%."]}}, "run_times": {"this_calculation": ["r²SCAN relaxation in a fixed cell for the elastic constants (2 atoms, 25×25×25 k-mesh, 1 step): 4 s on 4 vCPUs (Intel Xeon).", "r²SCAN relaxation in a fixed cell for the elastic constants, 2 runs (2 atoms, 25×25×25 k-mesh, 1 step): 5 to 11 s each on 16 vCPUs.", "HSEsol relaxation in a fixed cell for the elastic constants, 2 runs (2 atoms, 12×12×12 k-mesh, 1 step): 64 to 72 s each on 16 vCPUs (AMD EPYC).", "r²SCAN single point for the elastic constants, 6 runs (2 atoms): from 2 s (12×12×12 k-mesh) to 17 s (25×25×25 k-mesh) on 4 vCPUs, summing to 46 s.", "HSEsol single point for the elastic constants, 2 runs (2 atoms, 14×14×14 k-mesh): 87 s to 1.8 min each on 16 vCPUs.", "Together these used 96 vCPU-minutes."]}}